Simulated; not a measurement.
{"material": "amorphous SiO₂/largely crystalline HfO₂ with an oxide layer of Sn", "family": "dipole layers between amorphous silica and largely crystalline hafnia", "design": {"dopant": "Sn", "codopant": null, "share": 50}, "added_cations_1e14_per_cm2": {"Sn": 7.26}, "method": "Learned potentials made this structure. NEP89 quenched the two films, and PET-MAD relaxed them, and then, with every mass set to 25 u, melted the middle of the stack at 5000 K, held it at 3200 K for 4.5 ps, cooled it to 1400 K in 9 ps and then to 100 K, and relaxed it. r²SCAN at 500 eV (PAW, Γ point, dipole correction) then relaxed it for up to 12 steps, towards 0.12 eV/Å. Atoms tagged 0 stayed where the potentials put them, and those tagged 2 moved as one body. The undoped stacks' and crystalline oxides' values were calculated beforehand in the DFT code, with the same PAW files. A threshold shift is the vacuum step of a blank, which is the same stack with a layer of HfO₂, less this stack's.", "check_against_measurements": "This method missed its check: for six elements, differences between mean shifts were 0.32 V off, where 0.25 was allowed and predicting no change gives 0.44. That supports a large change's direction, and not its size. The other quantities are unchecked. No measured shift was compared for Sn.", "limits": "There is no silicon channel, gate metal or fixed charge, and the layer was put at the interface by hand. The potentials have no explicit long-range electrostatics. PET-MAD's energies favour large dipoles more than r²SCAN's do, so it probably exaggerates differences between layers. The slab's free faces can set its gap. The melt's height is fixed by an assumed volume for each oxide, which the added thickness mostly repeats.", "note": "This is one small glass. Its step scatters from glass to glass by 0.6 to 1.2 V, depending on the layer, so only the mean of many is a prediction. A state's shares are as the DFT code divides it among the atoms, and another division would give other shares.", "zero_of_the_shifts": "The blank only adds HfO₂ to HfO₂, which should shift nothing, yet its vacuum step lies 0.26 ± 0.05 V from that of the stack with no layer, for an unknown cause. So the zero of these shifts is unsure by about that much, and those from the blank were mostly more negative than the measured ones. This layer's mean shift is negative from the blank and positive from the stack with no layer, so the calculation doesn't show which way it moves a threshold.", "threshold_shift_of_all_cells_V": {"mean": -0.005, "standard_error": 0.066, "cells": 121, "mean_from_the_stack_with_no_layer": 0.246}, "r2SCAN": {"vacuum_step_hafnia_less_silica_eV": -1.727, "slab_gap_eV": 2.547, "highest_filled_state_shares": {"O": 0.96, "Si": 0.0, "Hf": 0.03, "Sn": 0.01}, "lowest_empty_state_shares": {"O": 0.57, "Si": 0.01, "Hf": 0.04, "Sn": 0.37}, "threshold_shift_V": -0.064, "largest_force_left_eV_per_angstrom": 0.089, "dopants": {"Sn": {"effective_coordination_number": 4.84, "oxygen_bond_angstrom": 2.02, "share_of_its_oxygens_on_Si": 0.25, "share_of_its_oxygens_on_Hf": 0.57}}, "Si_O_Si_bridges": 45, "oxygens_on_one_Si": 7, "O_O_bonds": 0}, "structure_from_the_learned_potentials": {"cell_angstrom": [10.5, 10.5, 29.0], "elements": "O O Si O Si O Si O O O O Si O Si O O Si O O O O O O Si O O O O Si O O O Si Si Si O O Si O O Si O Si O O Si Si O O Si O Si Si O Si Si O O O O O O O O O O O Si O O Si Si Hf O O Hf O Hf Hf O O O O O O Hf O Hf O O O O O Hf Hf O Hf Hf O O Hf Hf O O Hf Hf Hf O O Hf O Hf O O O O O O Hf Hf O O O Hf O Hf O O O O O O O O O O O O Hf O O O Hf Hf O O Sn O Sn Sn Sn O O O Sn O O O O O Sn Sn O O Sn O O O", "tags": "111000110001001010101111110011110111101001001100010100001011100110110101222222112212222211212222122111211211212111222212121211211121111121121121111111111111111111111111", "positions_angstrom": [[7.86, 3.187, 10.076], [3.43, 5.862, 9.613], [0.025, 5.56, 11.754], [10.055, 2.446, 8.844], [4.059, 4.326, 5.894], [10.076, 6.903, 7.686], [2.448, 6.738, 10.537], [9.597, 2.102, 11.524], [9.13, 8.247, 5.807], [6.52, 6.773, 7.649], [8.006, 0.011, 5.739], [4.402, 8.793, 10.455], [5.602, 4.932, 5.828], [1.937, 6.441, 5.586], [1.312, 7.44, 9.615], [5.473, 0.71, 6.476], [6.45, 5.915, 12.22], [7.048, 4.171, 7.881], [7.032, 7.419, 12.074], [9.766, 10.467, 7.592], [8.862, 0.374, 10.024], [5.574, 7.953, 9.759], [3.618, 9.434, 9.162], [3.575, 0.544, 9.138], [5.15, 3.802, 9.404], [9.614, 6.906, 11.651], [3.003, 5.303, 5.048], [2.064, 6.485, 7.211], [8.475, 0.526, 11.631], [9.121, 4.327, 15.361], [2.746, 3.417, 9.825], [4.896, 5.891, 12.687], [3.913, 1.186, 6.32], [8.363, 7.898, 11.289], [6.707, 4.17, 9.512], [5.11, 1.011, 9.546], [1.616, 5.963, 11.675], [9.46, 9.825, 6.102], [6.697, 5.304, 10.7], [7.665, 1.368, 7.934], [1.809, 9.397, 5.844], [8.113, 7.87, 9.665], [6.841, 5.403, 6.826], [6.835, 9.361, 7.852], [8.592, 9.384, 11.919], [9.472, 3.154, 10.221], [6.793, 7.977, 8.708], [0.389, 10.054, 5.318], [3.007, 0.001, 5.611], [5.396, 0.932, 11.166], [3.948, 2.685, 5.602], [3.708, 4.399, 8.993], [1.074, 7.456, 8.047], [0.328, 6.162, 5.281], [9.141, 1.09, 8.608], [9.542, 6.713, 6.159], [4.392, 2.098, 11.742], [3.537, 4.511, 7.375], [1.018, 8.909, 20.097], [4.911, 9.91, 11.516], [10.143, 4.578, 10.49], [3.166, 1.264, 7.766], [1.465, 8.93, 7.406], [1.82, 2.792, 12.141], [3.367, 7.849, 11.249], [2.218, 7.992, 5.082], [8.944, 0.823, 13.354], [7.729, 4.971, 14.919], [8.254, 5.712, 6.046], [2.539, 0.957, 10.312], [6.946, 0.243, 6.982], [2.896, 2.363, 11.064], [9.802, 8.8, 23.515], [2.799, 2.303, 21.946], [8.047, 4.707, 23.941], [8.051, 0.893, 22.426], [9.797, 2.305, 21.943], [4.55, 0.893, 22.429], [6.262, 7.867, 16.26], [9.734, 0.942, 18.299], [2.799, 7.55, 21.929], [1.05, 9.945, 23.946], [5.993, 6.662, 18.138], [8.054, 9.949, 23.947], [9.801, 5.023, 22.127], [6.301, 8.802, 23.518], [6.299, 10.277, 22.137], [1.052, 6.138, 22.409], [6.192, 1.27, 18.306], [3.073, 3.97, 18.313], [4.547, 9.948, 23.952], [6.484, 4.013, 15.325], [9.806, 7.551, 21.927], [2.801, 3.556, 23.527], [6.3, 3.559, 23.522], [8.048, 2.263, 23.898], [2.842, 2.628, 19.867], [9.799, 3.557, 23.525], [9.802, 10.277, 22.131], [2.616, 8.095, 14.11], [4.451, 10.4, 18.676], [1.263, 5.161, 18.407], [4.552, 2.261, 23.903], [4.653, 3.727, 20.229], [6.398, 7.751, 19.797], [1.05, 0.892, 22.425], [9.72, 2.341, 19.855], [1.081, 6.36, 20.232], [1.05, 7.502, 23.885], [9.828, 7.595, 19.761], [1.051, 4.701, 23.943], [9.604, 7.411, 16.519], [2.647, 1.338, 18.253], [4.577, 6.454, 20.308], [6.3, 5.024, 22.121], [8.053, 7.508, 23.88], [6.296, 2.304, 21.942], [2.802, 5.021, 22.129], [2.815, 7.821, 19.835], [8.051, 6.142, 22.407], [9.941, 6.207, 18.193], [4.552, 4.705, 23.943], [2.833, 9.262, 18.316], [2.8, 8.799, 23.517], [8.099, 8.921, 19.453], [7.869, 10.484, 18.167], [1.046, 2.258, 23.9], [2.878, 6.448, 18.325], [5.95, 3.762, 18.033], [0.582, 6.5, 15.678], [6.302, 7.554, 21.928], [4.224, 1.822, 16.064], [1.514, 0.179, 16.257], [0.91, 2.522, 14.779], [7.963, 1.078, 20.244], [1.067, 1.108, 20.269], [4.554, 7.508, 23.88], [4.786, 6.852, 15.588], [6.426, 2.687, 19.846], [2.8, 10.276, 22.133], [8.041, 6.57, 20.329], [4.418, 1.172, 20.256], [4.551, 6.14, 22.408], [1.042, 10.28, 18.559], [6.524, 9.079, 14.668], [7.435, 5.229, 13.331], [8.181, 10.094, 14.811], [8.155, 9.025, 16.697], [4.638, 5.197, 18.681], [6.064, 2.488, 16.465], [3.593, 6.384, 14.119], [1.288, 0.035, 13.074], [9.919, 8.92, 14.934], [8.2, 3.568, 19.684], [2.261, 2.159, 16.338], [5.931, 9.284, 17.836], [10.389, 8.694, 17.915], [6.921, 1.07, 11.677], [1.087, 3.81, 16.836], [0.895, 3.612, 19.671], [0.588, 4.614, 14.944], [0.412, 1.772, 13.038], [7.784, 6.494, 15.73], [2.577, 4.797, 14.561], [1.341, 9.418, 14.657], [4.641, 8.969, 20.07], [10.366, 4.682, 13.073], [7.537, 1.057, 16.159]]}, "structure_after_r2SCAN": {"cell_angstrom": [10.5, 10.5, 29.0], "elements": "O O Si O Si O Si O O O O Si O Si O O Si O O O O O O Si O O O O Si O O O Si Si Si O O Si O O Si O Si O O Si Si O O Si O Si Si O Si Si O O O O O O O O O O O Si O O Si Si Hf O O Hf O Hf Hf O O O O O O Hf O Hf O O O O O Hf Hf O Hf Hf O O Hf Hf O O Hf Hf Hf O O Hf O Hf O O O O O O Hf Hf O O O Hf O Hf O O O O O O O O O O O O Hf O O O Hf Hf O O Sn O Sn Sn Sn O O O Sn O O O O O Sn Sn O O Sn O O O", "tags": "111000110001001010101111110011110111101001001100010100001011100110110101222222112212222211212222122111211211212111222212121211211121111121121121111111111111111111111111", "positions_angstrom": [[7.846, 3.175, 10.066], [3.434, 5.847, 9.609], [0.017, 5.559, 11.715], [10.055, 2.446, 8.844], [4.059, 4.326, 5.894], [10.076, 6.903, 7.686], [2.449, 6.727, 10.521], [9.56, 2.109, 11.508], [9.13, 8.247, 5.807], [6.52, 6.773, 7.649], [8.006, 0.011, 5.739], [4.396, 8.782, 10.451], [5.602, 4.932, 5.828], [1.937, 6.441, 5.586], [1.31, 7.434, 9.616], [5.473, 0.71, 6.476], [6.426, 5.852, 12.165], [7.048, 4.171, 7.881], [7.029, 7.351, 12.079], [9.766, 10.467, 7.592], [8.869, 0.353, 10.019], [5.582, 7.959, 9.768], [3.611, 9.414, 9.156], [3.56, 0.521, 9.125], [5.136, 3.764, 9.393], [9.622, 6.916, 11.636], [3.003, 5.303, 5.048], [2.064, 6.485, 7.211], [8.433, 0.507, 11.603], [9.083, 4.221, 15.292], [2.722, 3.412, 9.809], [4.87, 5.814, 12.612], [3.913, 1.186, 6.32], [8.338, 7.863, 11.28], [6.69, 4.142, 9.489], [5.091, 0.991, 9.54], [1.617, 5.943, 11.661], [9.46, 9.825, 6.102], [6.684, 5.308, 10.632], [7.665, 1.368, 7.934], [1.809, 9.397, 5.844], [8.111, 7.848, 9.659], [6.841, 5.403, 6.826], [6.835, 9.361, 7.852], [8.508, 9.359, 11.905], [9.457, 3.162, 10.207], [6.793, 7.977, 8.708], [0.389, 10.054, 5.318], [3.007, 0.001, 5.611], [5.365, 0.925, 11.157], [3.948, 2.685, 5.602], [3.702, 4.383, 8.986], [1.074, 7.456, 8.047], [0.328, 6.162, 5.281], [9.141, 1.09, 8.608], [9.542, 6.713, 6.159], [4.364, 2.093, 11.729], [3.537, 4.511, 7.375], [0.932, 8.762, 19.963], [4.884, 9.905, 11.517], [10.127, 4.592, 10.445], [3.166, 1.264, 7.766], [1.465, 8.93, 7.406], [1.783, 2.752, 12.104], [3.37, 7.828, 11.245], [2.218, 7.992, 5.082], [8.922, 0.767, 13.306], [7.684, 4.838, 14.827], [8.254, 5.712, 6.046], [2.52, 0.942, 10.292], [6.946, 0.243, 6.982], [2.876, 2.35, 11.035], [9.717, 8.637, 23.37], [2.713, 2.14, 21.801], [7.962, 4.544, 23.797], [7.966, 0.73, 22.282], [9.711, 2.142, 21.798], [4.464, 0.73, 22.285], [6.191, 7.744, 16.125], [9.657, 0.806, 18.149], [2.714, 7.388, 21.785], [0.965, 9.782, 23.802], [5.915, 6.513, 18.006], [7.968, 9.786, 23.802], [9.715, 4.86, 21.982], [6.216, 8.639, 23.374], [6.214, 10.114, 21.992], [0.967, 5.975, 22.265], [6.103, 1.131, 18.155], [2.985, 3.847, 18.209], [4.462, 9.785, 23.807], [6.444, 3.867, 15.214], [9.72, 7.388, 21.782], [2.716, 3.393, 23.383], [6.214, 3.396, 23.378], [7.963, 2.1, 23.754], [2.756, 2.483, 19.739], [9.713, 3.394, 23.38], [9.716, 10.114, 21.986], [2.605, 8.012, 14.02], [4.375, 10.236, 18.548], [1.171, 5.032, 18.29], [4.466, 2.098, 23.758], [4.577, 3.575, 20.098], [6.33, 7.592, 19.664], [0.965, 0.729, 22.28], [9.639, 2.197, 19.711], [1.001, 6.207, 20.093], [0.965, 7.339, 23.74], [9.738, 7.45, 19.619], [0.965, 4.538, 23.798], [9.533, 7.269, 16.384], [2.566, 1.212, 18.101], [4.499, 6.297, 20.165], [6.215, 4.861, 21.977], [7.968, 7.346, 23.736], [6.21, 2.141, 21.798], [2.717, 4.858, 21.984], [2.73, 7.678, 19.698], [7.966, 5.979, 22.263], [9.856, 6.07, 18.052], [4.466, 4.542, 23.798], [2.75, 9.127, 18.194], [2.715, 8.636, 23.372], [8.024, 8.762, 19.297], [7.796, 10.353, 18.031], [0.961, 2.095, 23.755], [2.787, 6.317, 18.186], [5.85, 3.612, 17.894], [0.55, 6.411, 15.561], [6.217, 7.391, 21.784], [4.137, 1.744, 15.873], [1.448, 0.044, 16.118], [0.866, 2.409, 14.679], [7.874, 0.916, 20.085], [0.988, 0.955, 20.123], [4.468, 7.345, 23.736], [4.701, 6.739, 15.484], [6.335, 2.534, 19.711], [2.715, 10.113, 21.989], [7.961, 6.416, 20.183], [4.33, 1.016, 20.111], [4.465, 5.977, 22.263], [0.954, 10.13, 18.424], [6.454, 8.96, 14.543], [7.4, 5.103, 13.241], [8.118, 9.963, 14.672], [8.104, 8.898, 16.559], [4.557, 5.055, 18.542], [5.978, 2.344, 16.329], [3.524, 6.272, 14.006], [1.248, -0.082, 12.959], [9.851, 8.789, 14.786], [8.108, 3.407, 19.545], [2.194, 2.024, 16.215], [5.861, 9.141, 17.696], [10.314, 8.551, 17.777], [6.891, 1.068, 11.657], [1.021, 3.671, 16.728], [0.806, 3.461, 19.532], [0.548, 4.509, 14.859], [0.4, 1.662, 12.939], [7.708, 6.363, 15.618], [2.538, 4.688, 14.501], [1.272, 9.282, 14.527], [4.568, 8.813, 19.931], [10.328, 4.671, 13.017], [7.446, 0.908, 16.023]]}, "run_times": ["melt and quench of 2 cells with the learned potential PET-MAD, 64 runs (168 atoms): 2,210 to 6,397 s each on 4 vCPUs (AMD EPYC, Intel Xeon).", "r²SCAN relaxation, 126 runs (168 atoms): 108 to 1,826 s each on 16 vCPUs (AMD EPYC, Intel Xeon).", "HSE06 single point, 4 runs (168 atoms): 455 to 894 s each on 16 vCPUs (AMD EPYC, Intel Xeon)."]}